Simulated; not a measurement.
{"formula": "C16H15N5O", "space_group": "P-1", "property": "electric field gradients and quadrupole couplings", "method": {"name": "r²SCAN+rVV10", "program": "dft", "known_error": "In our tests on 74 crystals, 83 quadrupole couplings of various elements lay typically 10% from the measured ones, and within 25% four times in five, though small ones can be far off."}, "notes": ["The gradients are for atoms at rest. Vzz is the tensor's principal value of largest size. A coupling is the size of eQVzz/h, for the isotope's tabulated quadrupole moment Q (Stone, IAEA, INDC(NDS)-0833, 2021). A site's number counts its element's sites in the structure's order.", "Our tests had no ²H, and no ¹⁴N in a molecule. Where water or a CH₃, NH₃ or NH₄ group turns, a measured coupling is an average, and can be far smaller.", "The remaining notes are on the crystal's structure and ground state.", "In a crystal of molecules, the gap in r²SCAN+rVV10 was typically 35 to 45% narrower than by G₀W₀ in our tests."], "caution": "Some of these results are doubtful; see the notes after them.", "structure": {"cell": {"a": 6.159, "b": 8.26, "c": 13.334, "alpha": 92.34, "beta": 95.28, "gamma": 94.47}, "sites": [["C", "2i", 0.0452, 0.1227, 0.1319], ["C", "2i", 0.1252, 0.3048, 0.0068], ["C", "2i", 0.0948, 0.7175, 0.0349], ["C", "2i", 0.1637, 0.3286, 0.4647], ["C", "2i", 0.2006, 0.2254, 0.0907], ["C", "2i", 0.1745, 0.8999, 0.9083], ["C", "2i", 0.2406, 0.0033, 0.2825], ["C", "2i", 0.2369, 0.6008, 0.7313], ["C", "2i", 0.253, 0.0554, 0.4676], ["C", "2i", 0.2538, 0.2053, 0.536], ["C", "2i", 0.2478, 0.8199, 0.994], ["C", "2i", 0.2779, 0.4487, 0.7655], ["C", "2i", 0.3622, 0.5211, 0.292], ["C", "2i", 0.4038, 0.3672, 0.326], ["C", "2i", 0.3944, 0.6934, 0.6851], ["C", "2i", 0.4789, 0.3877, 0.7533], ["H", "2i", -0.0144, 0.3217, 0.4611], ["H", "2i", 0.0796, 0.6482, 0.7383], ["H", "2i", 0.1449, 0.6507, 0.1003], ["H", "2i", 0.1542, 0.3755, 0.7998], ["H", "2i", 0.1578, 0.1816, 0.599], ["H", "2i", 0.2383, 0.3871, 0.972], ["H", "2i", 0.2266, 0.8795, 0.3082], ["H", "2i", 0.2315, 0.4533, 0.4826], ["H", "2i", 0.2039, 0.5664, 0.3009], ["H", "2i", 0.3695, 0.243, 0.1225], ["H", "2i", 0.3856, 0.0217, 0.2414], ["H", "2i", 0.3587, 0.8098, 0.6558], ["H", "2i", 0.4238, 0.2387, 0.5654], ["H", "2i", 0.4158, 0.8391, 0.0272], ["H", "2i", 0.5086, 0.2679, 0.7793], ["O", "2i", 0.251, 0.9129, 0.4893], ["N", "2i", 0.0536, 0.0277, 0.2129], ["N", "2i", 0.1464, 0.0468, 0.7773], ["N", "2i", 0.228, 0.2751, 0.3641], ["N", "2i", 0.2556, 0.1079, 0.3721], ["N", "2i", 0.2837, 0.0051, 0.8492]], "relaxed_in": "r²SCAN+rVV10", "starting_structure": "a measured one from the Crystallography Open Database"}, "values": {"sites": {"C1": {"Vzz_1e21_V_per_m2": -2.74, "asymmetry": 0.09}, "C2": {"Vzz_1e21_V_per_m2": 3.0, "asymmetry": 0.06}, "C3": {"Vzz_1e21_V_per_m2": 2.62, "asymmetry": 0.11}, "C4": {"Vzz_1e21_V_per_m2": 3.44, "asymmetry": 0.35}, "C5": {"Vzz_1e21_V_per_m2": 2.2, "asymmetry": 0.48}, "C6": {"Vzz_1e21_V_per_m2": -2.01, "asymmetry": 0.45}, "C7": {"Vzz_1e21_V_per_m2": -3.58, "asymmetry": 0.92}, "C8": {"Vzz_1e21_V_per_m2": 3.33, "asymmetry": 0.07}, "C9": {"Vzz_1e21_V_per_m2": 3.45, "asymmetry": 0.77}, "C10": {"Vzz_1e21_V_per_m2": 0.96, "asymmetry": 0.88}, "C11": {"Vzz_1e21_V_per_m2": 2.85, "asymmetry": 0.26}, "C12": {"Vzz_1e21_V_per_m2": 2.62, "asymmetry": 0.17}, "C13": {"Vzz_1e21_V_per_m2": 2.18, "asymmetry": 0.36}, "C14": {"Vzz_1e21_V_per_m2": -2.81, "asymmetry": 0.51}, "C15": {"Vzz_1e21_V_per_m2": 2.48, "asymmetry": 0.22}, "C16": {"Vzz_1e21_V_per_m2": 3.05, "asymmetry": 0.13}, "H1": {"Vzz_1e21_V_per_m2": 2.68, "asymmetry": 0.06, "isotope": "2H", "quadrupole_coupling_size_MHz": 0.185, "highest_NQR_line_MHz": 0.142}, "H2": {"Vzz_1e21_V_per_m2": 2.8, "asymmetry": 0.06, "isotope": "2H", "quadrupole_coupling_size_MHz": 0.194, "highest_NQR_line_MHz": 0.148}, "H3": {"Vzz_1e21_V_per_m2": 2.87, "asymmetry": 0.07, "isotope": "2H", "quadrupole_coupling_size_MHz": 0.198, "highest_NQR_line_MHz": 0.152}, "H4": {"Vzz_1e21_V_per_m2": 2.93, "asymmetry": 0.06, "isotope": "2H", "quadrupole_coupling_size_MHz": 0.203, "highest_NQR_line_MHz": 0.155}, "H5": {"Vzz_1e21_V_per_m2": 2.8, "asymmetry": 0.03, "isotope": "2H", "quadrupole_coupling_size_MHz": 0.194, "highest_NQR_line_MHz": 0.147}, "H6": {"Vzz_1e21_V_per_m2": 2.86, "asymmetry": 0.06, "isotope": "2H", "quadrupole_coupling_size_MHz": 0.198, "highest_NQR_line_MHz": 0.152}, "H7": {"Vzz_1e21_V_per_m2": 2.64, "asymmetry": 0.06, "isotope": "2H", "quadrupole_coupling_size_MHz": 0.182, "highest_NQR_line_MHz": 0.139}, "H8": {"Vzz_1e21_V_per_m2": 2.75, "asymmetry": 0.06, "isotope": "2H", "quadrupole_coupling_size_MHz": 0.19, "highest_NQR_line_MHz": 0.145}, "H9": {"Vzz_1e21_V_per_m2": 2.87, "asymmetry": 0.08, "isotope": "2H", "quadrupole_coupling_size_MHz": 0.198, "highest_NQR_line_MHz": 0.152}, "H10": {"Vzz_1e21_V_per_m2": 2.85, "asymmetry": 0.08, "isotope": "2H", "quadrupole_coupling_size_MHz": 0.197, "highest_NQR_line_MHz": 0.152}, "H11": {"Vzz_1e21_V_per_m2": 2.48, "asymmetry": 0.07, "isotope": "2H", "quadrupole_coupling_size_MHz": 0.171, "highest_NQR_line_MHz": 0.131}, "H12": {"Vzz_1e21_V_per_m2": 2.8, "asymmetry": 0.08, "isotope": "2H", "quadrupole_coupling_size_MHz": 0.194, "highest_NQR_line_MHz": 0.149}, "H13": {"Vzz_1e21_V_per_m2": 2.71, "asymmetry": 0.03, "isotope": "2H", "quadrupole_coupling_size_MHz": 0.187, "highest_NQR_line_MHz": 0.142}, "H14": {"Vzz_1e21_V_per_m2": 2.8, "asymmetry": 0.06, "isotope": "2H", "quadrupole_coupling_size_MHz": 0.194, "highest_NQR_line_MHz": 0.148}, "H15": {"Vzz_1e21_V_per_m2": 2.86, "asymmetry": 0.05, "isotope": "2H", "quadrupole_coupling_size_MHz": 0.198, "highest_NQR_line_MHz": 0.151}, "O": {"Vzz_1e21_V_per_m2": -13.6, "asymmetry": 0.33, "isotope": "17O", "quadrupole_coupling_size_MHz": 8.44, "highest_NQR_line_MHz": 2.48}, "N1": {"Vzz_1e21_V_per_m2": -7.23, "asymmetry": 0.39, "Vzz_axis": "at 90° to its shortest bond (to N)", "isotope": "14N", "quadrupole_coupling_size_MHz": 3.57, "highest_NQR_line_MHz": 3.02}, "N2": {"Vzz_1e21_V_per_m2": -9.37, "asymmetry": 0.6, "Vzz_axis": "at 46° to its shortest bond (to N)", "isotope": "14N", "quadrupole_coupling_size_MHz": 4.63, "highest_NQR_line_MHz": 4.17}, "N3": {"Vzz_1e21_V_per_m2": -13.6, "asymmetry": 0.5, "Vzz_axis": "at 78° to its shortest bond (to N)", "isotope": "14N", "quadrupole_coupling_size_MHz": 6.72, "highest_NQR_line_MHz": 5.87}, "N4": {"Vzz_1e21_V_per_m2": -11.4, "asymmetry": 0.44, "Vzz_axis": "at 85° to its shortest bond (to C)", "isotope": "14N", "quadrupole_coupling_size_MHz": 5.62, "highest_NQR_line_MHz": 4.84}, "N5": {"Vzz_1e21_V_per_m2": -8.88, "asymmetry": 0.27, "Vzz_axis": "at 65° to its shortest bond (to N)", "isotope": "14N", "quadrupole_coupling_size_MHz": 4.39, "highest_NQR_line_MHz": 3.59}}}, "ground_state": {"method": "r²SCAN+rVV10", "program": "dft", "energy_above_hull_meV_per_atom": 256, "magnetic_order": "none"}, "notes_on_the_results": {"notes": ["By Löwdin's projections, N2's p orbital along the axis of Vzz holds 1.47 electrons, and the two across it 1.05 each on average; N3's p orbital along the axis of Vzz holds 1.68 electrons, and the two across it 1.08 each on average; N4's p orbital along the axis of Vzz holds 1.62 electrons, and the two across it 1.12 each on average. These counts move charge from anions to cations, so they compare only between sites with like neighbours, and to about 0.03 electron. In our tests such counts followed large changes of a gradient, but not always those of about 10%.", "Where the asymmetry is near 1, Vzz's sign and axis say little."]}, "run_times": {"this_property": ["r²SCAN+rVV10 single point with electric field gradients (74 atoms, 60 k-points): 21 s on 16 vCPUs (AMD EPYC).", "r²SCAN+rVV10 single point (74 atoms, 60 k-points): 1.7 min on 16 vCPUs (Intel Xeon).", "Together these used 32 vCPU-minutes."]}}